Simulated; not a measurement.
{"fragment": "H", "formula": "H", "face": "HfN(100)", "about": "Part of a network of reactions for the thermal atomic layer deposition of HfN on itself. The slab was cut from the crystal at rev-vdW-DF2's lattice (a = 4.529 Å), and is 6.9 Å thick, with its lowest 50% of atoms held and Hf and N outermost. In rev-vdW-DF2 it had the lowest surface energy of 6 endings with the film's own formula, of 6 low-index faces that aren't polar, each in its smallest cell. In rev-vdW-DF2's tests of this slab with Cl, CO and an adatom, a finer k-mesh than the energies' moved an energy of adsorption by up to 0.02 eV (1.1%), a wider cell (where the site was the same) by 0.01 eV (0.6%), and more held layers by 0.07 eV (3.0%), where the percentages are of those energies' mean size. Its low work function can bring the program's warning of density in the vacuum, but 7.5 Å more vacuum moved the energies of NH₃, NH₂ and Br by at most 0.001 eV (0.1% of their binding). Vibrations are taken on a rigid slab, so by the reduced mass the stretch of a bond to one of its N, other than H's, can be a quarter or more too low.", "method": "Plane-wave PAW DFT. rev-vdW-DF2 made the structures and vibrations, from starts that learned potentials proposed, and r²SCAN+rVV10, optB88-vdW and RPBE are single points on those structures. optB88-vdW is close kin to rev-vdW-DF2, so their agreement shows little, and RPBE has no dispersion, so it binds large fragments too weakly. A star marks what is adsorbed. Each fragment is alone in its cell on a clean face, where a film that grows is crowded and rough. Energies are electronic, with no zero-point energy unless they say so. The slab is Hf40N40, with its lowest 40 atoms held, in a cell of 1.03 nm² by 22.5 Å, with a dipole correction. Its k-mesh is 2×2 shifted for structures and 3×3 for energies, which are extrapolated from a Gaussian smearing of 0.2 eV. Each energy had a search for lower electronic states. rev-vdW-DF2's also tested for a magnet, and the other methods have spin only where it found one. Free molecules and solids were relaxed in rev-vdW-DF2 too, in cells and meshes of their own, and each method has one cutoff for them and the slab. Atoms count as bonded within 1.22 times the sum of their covalent radii plus 0.1 Å, and hollows of different stacking aren't told apart. Wavenumbers are with the slab held still, so by the reduced mass the stretch of a bond to one of its atoms is too low, by up to about half where that atom is much the lighter.", "search": "The learned potential PET-MAD relaxed 32 starts, which were made by docking it at random sites. Another learned potential relaxed 48 more starts. DFT relaxed 2 of the proposed structures.", "known_errors": ["Against 9 binding energies of H, O and small molecules on Ru, Rh and Ir, derived from measurements, the mean absolute error was 0.33 eV (29% of the mean size) in rev-vdW-DF2, 0.49 (43%) in r²SCAN+rVV10, 0.33 (29%) in optB88-vdW and 0.29 (25%) in RPBE. In rev-vdW-DF2, all of them were too strong. RPBE's error is mostly that of NH₃ and two alkanes, which it binds too weakly or not at all. In rev-vdW-DF2, 7 differences between them of over 0.2 eV (0.61 on average) were 25% off, and 100% had the right sign. So rev-vdW-DF2 missed our pass mark (0.2 eV and 25%, with differences under 50% off and 85% right in sign). Trends between faces are barely tested. No measured case had a halogen, a precursor or a large ligand, or was on Mo or a compound.", "A random 75 early fragments were searched again, about three times as hard and from another seed. In rev-vdW-DF2 that found a state over 0.1 eV lower (3% of a mean formation energy) in 6 of them, by at most 0.8 eV. The larger ones among them had had about 50 to 65 starts on PET-MAD, where later ones have 112."], "formation_energy_eV": {"reaction": "0.5 H2(g) → H*", "rev-vdW-DF2": -0.36, "r²SCAN+rVV10": -0.57, "optB88-vdW": -0.45, "RPBE": -0.36, "range": "0.21 eV, 48% of their mean size (0.21 eV without RPBE)", "signs": "agree"}, "in_rev-vdW-DF2": {"bonded": "H to 1 Hf", "bonds_to_the_slab_Å": {"H1–Hf(s)": [1.91]}, "bader_charge_e": -0.6, "work_function_eV": {"clean": 2.87, "with_it": 3.29}, "d_band_centre_of_the_bonded_atoms_when_clean_eV": 1.44, "largest_move_of_a_slab_atom_Å": 0.23, "wavenumbers_cm-1": "437 438 1489", "poses_and_their_eV_above_it_on_the_structures_mesh": [["H to 1 Hf", 0.0], ["H to 2 Hf", 0.36]], "structure_Å": "H1 0.00 0.00 1.99; Hf(s) 0.00 0.00 0.08"}, "run_times": ["a search for a fragment's poses with the learned potential PET-MAD (81 atoms): 57 s on 16 vCPUs (AMD EPYC).", "relaxations with a learned potential, and not DFT (81 atoms): 4 s on one shared H100.", "rev-vdW-DF2 relaxation of a slab, 3 runs (80 to 81 atoms): 41 to 97 s each on 16 vCPUs (AMD EPYC, Intel Xeon).", "rev-vdW-DF2 single point on a slab, with a search for lower electronic states, 3 runs (80 to 81 atoms): 29 to 457 s each on 16 vCPUs (AMD EPYC).", "r²SCAN+rVV10 single point on a slab, with a search for lower electronic states, 2 runs (80 to 81 atoms): 213 to 399 s each on 16 vCPUs (AMD EPYC, Intel Xeon).", "optB88-vdW single point on a slab, with a search for lower electronic states, 2 runs (80 to 81 atoms): 63 to 164 s each on 16 vCPUs (AMD EPYC, Intel Xeon).", "RPBE single point on a slab, with a search for lower electronic states, 2 runs (80 to 81 atoms): 51 to 126 s each on 16 vCPUs (AMD EPYC, Intel Xeon).", "rev-vdW-DF2 force constants of an adsorbate by finite differences in the DFT code (81 atoms): 198 s on 16 vCPUs (Intel Xeon)."]}